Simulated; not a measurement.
{"formula": "Rb3PbSn2Cl9", "space_group": "P-3m1", "property": "Bader charges", "method": {"name": "r²SCAN+rVV10, with Bader's analysis of the density", "program": "our DFT code", "known_error": "In our tests on over 100 crystals, our DFT code's and VASP's mean charges of an element differed by 0.01 e in the median, and by about 0.3 e at most, in perchlorates, where our DFT code's match a calculation with all the electrons."}, "notes": ["A Bader charge is not an oxidation state: in a salt it's usually smaller, and in an alloy it also counts how the atoms share the space.", "Our own script averages the atoms' charges, and gives any maximum of the density on a bond between two like atoms of a non-metal or metalloid to those atoms.", "The values leave out spin–orbit coupling.", "The remaining notes are on the crystal's structure and ground state.", "Without spin–orbit coupling, the gap in r²SCAN+rVV10 of a compound of Pb, Bi or Po can be far wider than the real one, as it is in PbTe and Bi₂Te₃.", "With spin–orbit coupling a gap in r²SCAN+rVV10 is usually too narrow, so it needn't be nearer the real one than the gap without."], "structure": {"cell": {"a": 7.767, "c": 9.809}, "sites": [["Rb", "1a", 0, 0, 0], ["Rb", "2d", "1/3", "2/3", 0.2811], ["Pb", "1b", 0, 0, 0.5], ["Sn", "2d", "1/3", "2/3", 0.831], ["Cl", "3e", 0.5, 0, 0], ["Cl", "6i", 0.1637, 0.8363, 0.6796]], "relaxed_in": "r²SCAN+rVV10", "starting_structure": "a calculated one from the Alexandria database"}, "values": {"mean_charges_e": {"Rb": 0.91, "Pb": 1.3, "Sn": 1.35, "Cl": -0.75}, "mean_basin_volumes_Å3": {"Rb": 33.0, "Pb": 23.4, "Sn": 20.5, "Cl": 36.6}}, "ground_state": {"method": "r²SCAN+rVV10", "program": "our DFT code", "energy_above_hull_meV_per_atom": 80, "magnetic_order": "none"}, "notes_on_the_results": {"notes": ["The basins leave out 4% of the cell, where the density is under 0.001 electrons per bohr³."]}, "run_times": {"this_property": ["Our DFT code, r²SCAN+rVV10 single point with Bader charges (15 atoms, 100 k-points): 43 s on 4 vCPUs (Intel Xeon)."]}}